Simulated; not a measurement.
{"formula": "KVO2(SO4)", "space_group": "P2_12_12_1", "property": "electric field gradients and quadrupole couplings", "method": {"name": "r²SCAN", "program": "dft", "known_error": "In our tests on 74 crystals, 83 quadrupole couplings of various elements lay typically 10% from the measured ones, and within 25% four times in five, though small ones can be far off."}, "notes": ["The gradients are for atoms at rest. Vzz is the tensor's principal value of largest size. A coupling is the size of eQVzz/h, for the isotope's tabulated quadrupole moment Q (Stone, IAEA, INDC(NDS)-0833, 2021). A site's number counts its element's sites in the structure's order.", "The remaining notes are on the crystal's structure and ground state.", "In our tests on thirteen oxides of pentavalent V, the gap in r²SCAN was from 13% narrower than the measured one to 30% wider, and more often wider."], "caution": "Some of these results are doubtful; see the notes after them.", "structure": {"cell": {"a": 5.437, "b": 8.322, "c": 11.09}, "sites": [["K", "4a", 0.0286, 0.1911, 0.1388], ["V", "4a", 0.034, 0.6545, 0.9382], ["S", "4a", 0.0343, 0.0509, 0.7892], ["O", "4a", 0.0103, 0.9897, 0.4935], ["O", "4a", 0.0124, 0.1484, 0.8964], ["O", "4a", 0.1138, 0.8869, 0.8105], ["O", "4a", 0.1639, 0.2895, 0.49], ["O", "4a", 0.2, 0.5576, 0.7852], ["O", "4a", 0.2111, 0.1268, 0.6984]], "relaxed_in": "r²SCAN", "starting_structure": "a calculated one from the Materials Project"}, "values": {"sites": {"K": {"Vzz_1e21_V_per_m2": -0.85, "asymmetry": 0.73, "isotope": "39K", "quadrupole_coupling_size_MHz": 1.24, "highest_NQR_line_MHz": 0.673}, "V": {"Vzz_1e21_V_per_m2": 4.11, "asymmetry": 0.36, "Vzz_axis": "at 71° to its shortest bond (to O)", "isotope": "51V", "quadrupole_coupling_size_MHz": 5.17, "highest_NQR_line_MHz": 1.09}, "S": {"Vzz_1e21_V_per_m2": 3.23, "asymmetry": 0.99, "isotope": "33S", "quadrupole_coupling_size_MHz": 5.41, "highest_NQR_line_MHz": 3.12}, "O1": {"Vzz_1e21_V_per_m2": 1.76, "asymmetry": 0.39, "isotope": "17O", "quadrupole_coupling_size_MHz": 1.09, "highest_NQR_line_MHz": 0.317}, "O2": {"Vzz_1e21_V_per_m2": 12.4, "asymmetry": 0.27, "isotope": "17O", "quadrupole_coupling_size_MHz": 7.69, "highest_NQR_line_MHz": 2.28}, "O3": {"Vzz_1e21_V_per_m2": 13.0, "asymmetry": 0.19, "isotope": "17O", "quadrupole_coupling_size_MHz": 8.07, "highest_NQR_line_MHz": 2.4}, "O4": {"Vzz_1e21_V_per_m2": -6.63, "asymmetry": 0.4, "isotope": "17O", "quadrupole_coupling_size_MHz": 4.1, "highest_NQR_line_MHz": 1.2}, "O5": {"Vzz_1e21_V_per_m2": 12.3, "asymmetry": 0.64, "isotope": "17O", "quadrupole_coupling_size_MHz": 7.64, "highest_NQR_line_MHz": 2.15}, "O6": {"Vzz_1e21_V_per_m2": 12.2, "asymmetry": 0.71, "isotope": "17O", "quadrupole_coupling_size_MHz": 7.53, "highest_NQR_line_MHz": 2.09}}}, "ground_state": {"method": "r²SCAN", "program": "dft", "energy_above_hull_meV_per_atom": 0, "magnetic_order": "none"}, "notes_on_the_results": {"notes": ["By Löwdin's projections, V's d orbitals hold 3.21 electrons, and dxy + dx²−y² − (dxz + dyz)/2 − dz² is +0.14, with z along the axis of Vzz. These counts move charge from anions to cations, so they compare only between sites with like neighbours, and to about 0.03 electron. A positive imbalance makes Vzz more positive, but uneven p orbitals, which aren't counted, often outweigh it.", "Where the asymmetry is near 1, Vzz's sign and axis say little."]}, "run_times": {"this_property": ["r²SCAN single point with electric field gradients (36 atoms, 90 k-points): 20 s on 16 vCPUs (AMD EPYC).", "r²SCAN single point (36 atoms, 90 k-points): 43 s on 16 vCPUs (AMD EPYC).", "Together these used 17 vCPU-minutes."]}}